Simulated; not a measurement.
{"formula": "CdSiP2", "space_group": "I-42d", "property": "the electronic and static permittivities, Born charges and optical vibrations at Γ", "method": {"name": "the dielectric response, starting from the crystal as relaxed in r²SCAN0", "program": "our DFT code", "run_in": "r²SCAN0", "by_quantity": ["birefringence: r²SCAN0, of the electrons alone, at long wavelengths; in size", "refractive index: r²SCAN0, of the electrons alone, at long wavelengths"], "in_general": "Perturbation theory gives the electronic permittivity and, except in most magnets, the Born charges. Where it can't take the ground state's functional, another stands in. Harmonic vibrations give the ions' part. Against measurements, r²SCAN's electronic permittivity was typically 5% off (HSE06's 2%), at worst 31% high or 66% low, and the top frequency 3%. Across 120 crystals, r²SCAN's static permittivity was typically 4% off below 20, and 21% above. Our DFT code gives the electrons' response and force constants. A repeat uses VASP. Our own scripts take slopes where runs give only forces or Berry phases, impose symmetry and sum rules, find the modes, and apply Gonze and Lee's formulas.", "caveats": ["Our DFT code calculated the response to a field and the vibrations at Γ by perturbation theory in r²SCAN0, for the relaxed crystal. The force constants come from a coarser k-mesh than usual, and are corrected by the change that r²SCAN shows between the two. The field's k-mesh was a little too coarse. So the response is corrected by two thirds of the change that r²SCAN shows from that mesh to a converged one, since HSE06's electronic permittivity changed by about that share in our tests.", "Those differ slightly, which adds to the error of any difference between the runs, and can by itself fail a check."]}, "structure": {"cell": {"a": 5.677, "c": 10.436}, "sites": [["Cd", "4a", 0, 0, 0], ["Si", "4b", 0, 0, 0.5], ["P", "8d", 0.2968, 0.25, 0.125]], "relaxed_in": "r²SCAN0", "starting_structure": "a calculated one from the Open Quantum Materials Database"}, "values": {"electronic_permittivity": 8.41, "static_permittivity": 10.8, "refractive_index": 2.9, "birefringence": 0.048, "lowest_optical_vibration_at_Γ_in_cm⁻¹": 73, "highest_vibration_at_Γ_without_the_longitudinal_shift_in_cm⁻¹": 499, "highest_vibration_at_Γ_with_the_longitudinal_shift_in_cm⁻¹": 527}, "notes_on_the_results": {"notes": ["Our DFT code calculated the response to a field and the vibrations at Γ by perturbation theory in r²SCAN0, for the relaxed crystal. The force constants come from a coarser k-mesh than usual, and are corrected by the change that r²SCAN shows between the two. The field's k-mesh was a little too coarse. So the response is corrected by two thirds of the change that r²SCAN shows from that mesh to a converged one, since HSE06's electronic permittivity changed by about that share in our tests. Uncorrected, its mean is 8.29.", "Electronic permittivity ε∞, with the ions held: 8.50 in the plane of a and b and 8.23 along c, with a mean of 8.41. Well below the gap and above the vibrations, the mean gives a refractive index of 2.900, and the birefringence is 0.048, with the lower index for a field along c.", "Born charges in e, as means over directions: Cd +2.01 (principal values +1.67, +2.18 and +2.18), Si +2.33, P −2.17 (principal values −2.47, −2.16 and −1.89).", "Static permittivity, with the ions free and the cell held: 10.9 in the plane of a and b and 10.4 along c, with a mean of 10.8. Of the 2.36 that the ions add to the mean, 0.56 comes from the vibration at 499 cm⁻¹ (kinetic energy 53% Si and 47% P), 0.55 from that at 159 cm⁻¹ (37% Cd, 33% P and 30% Si) and 0.37 from that at 306 cm⁻¹ (85% P). The polar vibrations' mean frequency, weighted by what each adds and taken over inverse squares, is 239 cm⁻¹. That leaves out those under 115 cm⁻¹, which together add only 0.02.", "Optical vibrations at Γ, without the longitudinal shift, in cm⁻¹: 73* (×2), 92, 115*, 159* (×2), 259* (×2), 287* (×2), 305, 306*, 326, 334, 398, 459, 464* (×2), 499* (×2), 499*. Those marked * are infrared-active. The lowest one's kinetic energy is 83% Cd and 15% P, and the highest one's 55% P and 45% Si. With the field that a long polar wave brings, the highest frequency in any direction is 527 cm⁻¹, and that vibration's kinetic energy is 54% Si and 45% P."]}, "run_times": {"this_calculation": ["Our DFT code, r²SCAN0 DFPT Γ-point phonons with their ground state (8 atoms, 75 k-points): 4.8 min on 32 vCPUs (AMD EPYC).", "Our DFT code, r²SCAN DFPT Γ-point phonons with their ground state, 2 runs (8 atoms): 9 s (75 k-points) and 10 s (5×5×5 k-mesh) on 16 vCPUs (AMD EPYC).", "Our DFT code, r²SCAN0 single point (8 atoms, 3×3×3 k-mesh): 7 s on 16 vCPUs (AMD EPYC).", "Our DFT code, r²SCAN0 DFPT permittivity and Born charges with their ground state (8 atoms, 3×3×3 k-mesh): 74 s on 16 vCPUs (AMD EPYC).", "Our DFT code, r²SCAN0 DFPT permittivity and Born charges with their ground state (8 atoms, 5×5×5 k-mesh): 5.6 min on 32 vCPUs (Intel Xeon).", "Our DFT code, r²SCAN DFPT permittivity and Born charges with their ground state (8 atoms, 3×3×3 k-mesh): 40 s on 4 vCPUs (Intel Xeon).", "Our DFT code, r²SCAN DFPT permittivity and Born charges with their ground state (8 atoms, 5×5×5 k-mesh): 65 s on 16 vCPUs (AMD EPYC).", "Our DFT code, r²SCAN DFPT permittivity and Born charges with their ground state (8 atoms, 5×5×5 k-mesh, 5×5×5 k-mesh for the density and further k-points of its own for the field's response): 8 s on 16 vCPUs (AMD EPYC).", "Together these used 6.3 vCPU-hours."]}}